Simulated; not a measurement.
{"formula": "SrEu(CN2)I2", "space_group": "Cm", "property": "effective masses", "method": {"name": "r²SCAN without spin–orbit coupling or phonons, as the bare bands' conductivity masses, averaged over each edge's carriers at 300 K", "program": "The DFT code and BoltzTraP2 26.3.1", "known_error": "We have no test on magnets or on bands as narrow as its holes', whose masses depend strongly on the functional, and whose real carriers often hop as small polarons."}, "notes": ["The layers lie in the ab plane.", "A carrier's mass is the harmonic mean over directions.", "The distance to the next band is the least at one k-point, among the states within 0.1 eV of the edge.", "A density-of-states mass is that of one band with both spins which would hold as many carriers.", "Spin–orbit coupling on its heavy atoms can change the masses markedly.", "The moments are held in their order, which a real crystal may have lost at 300 K. Another order, even of nearly the same energy, can halve or double a heavy mass.", "Values are capped at 50 mₑ. A heavier mass is only rough, and the interpolation's noise can make it far too light.", "r²SCAN puts europium's filled 4f states too high, so the holes here may be theirs where a real crystal's aren't.", "Coordinates of k are in the reciprocal axes of the conventional cell.", "The remaining notes are on the crystal's structure and ground state.", "r²SCAN can make the volume of a compound of divalent Eu 5% too small.", "r²SCAN puts europium's filled 4f states too high, so the real gap may be much wider than r²SCAN's.", "With spin–orbit coupling a gap in r²SCAN is usually too narrow, so it needn't be nearer the real one than the gap without.", "r²SCAN can choose the wrong magnetic order, or give one to a crystal that really has none."], "caution": "Some of these results are doubtful; see the notes after them.", "structure": {"cell": {"a": 9.66, "b": 4.337, "c": 9.756, "beta": 95.38}, "sites": [["Sr", "2a", 0, 0, 0], ["Eu", "2a", 0.3721, 0, 0.6687], ["C", "2a", 0.6855, 0, 0.8323], ["N", "2a", 0.5667, 0, 0.8683], ["N", "2a", 0.8044, 0, 0.7966], ["I", "2a", 0.0566, 0, 0.5108], ["I", "2a", 0.3159, 0, 0.1628]], "relaxed_in": "r²SCAN", "starting_structure": "a calculated one from the Open Quantum Materials Database"}, "values": {"electron_mass_mₑ": 0.82, "electron_masses_by_direction_mₑ": {"along b": 0.47, "at 14° from the normal to the ab plane": 1.0, "at 14° from a": 1.7}, "electron_mass_within_layers_mₑ": 0.73, "electron_density_of_states_mass_mₑ": 0.54, "effective_density_of_conduction_states_at_300_K_per_cm3": 1e+19, "conduction_bottom_at": "Γ", "distance_to_the_next_conduction_band_of_its_spin_eV": 0.23, "distance_to_the_conduction_bottom_of_the_other_spin_eV": 0.19, "hole_mass_mₑ": "over 50", "hole_masses_by_direction_mₑ": {"along b": 47, "along a": "over 50", "normal to the ab plane": "over 50"}, "hole_mass_within_layers_mₑ": "over 50", "hole_density_of_states_mass_mₑ": 24, "effective_density_of_valence_states_at_300_K_per_cm3": 3e+21, "valence_top_at": "near k = (0, 0.17, 0)", "distance_to_the_next_valence_band_of_its_spin_eV": 0.0, "distance_to_the_valence_top_of_the_other_spin_eV": 2.97}, "ground_state": {"method": "r²SCAN", "program": "dft", "energy_above_hull_meV_per_atom": 1, "magnetic_order": "ferromagnetic", "kind_of_order_is_decided_in_this_method": false}, "notes_on_the_results": {"notes": ["Holes, whose edge lies at a point near k = (0, 0.17, 0): 46.6 mₑ along b, 83 along a and 3400 normal to the ab plane, with a harmonic mean of 89. Within the layers the mass runs from 46.6 mₑ along b to 83 along a, with a harmonic mean of 60, or 48.3 with the heavier counted as 50. Their density-of-states mass, that of one band with both spins which would hold as many carriers as all their valleys do, is 24.1 mₑ. At the edge's own wavevector, the next band of its spin lies 0.06 eV lower. Among the states within 0.1 eV of the edge, that vertical distance falls to zero. The other spin's edge lies about 2.97 eV lower.", "The gap of these bands, 1.30 eV, is well under HSE06's, 3.20, so their edges may be other states than the real ones, or have other shapes.", "The remaining notes are on the crystal's structure and ground state.", "The crystal's relaxation moved far from the starting structure.", "The magnetic order is undecided, since the lowest states are too close to rank with confidence.", "The gap depends on the order: in r²SCAN and on the same k-points, another state, with opposed spins and no net moment, has a gap that is 0.07 eV wider."]}, "run_times": {"this_property": ["r²SCAN single point with band energies, 5 runs (7 atoms, 192 k-points, spin-polarised): from 17 s (bands at 253 k-points) to 52 s (bands at 320 k-points) on 16 vCPUs, summing to 2.8 min.", "r²SCAN single point with band energies (7 atoms, 192 k-points, bands at 1 k-point, spin-polarised): 21 s on 4 vCPUs (AMD EPYC).", "BoltzTraP2, band interpolation and Boltzmann transport (7 atoms, 10 bands, 597 irreducible k-points): 10 s on 4 vCPUs (Intel Xeon).", "Together these used 47 vCPU-minutes."]}}